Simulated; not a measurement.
{"material": "amorphous SiO₂/largely crystalline HfO₂ with an oxide layer of 50% Dy and 50% W", "family": "dipole layers between amorphous silica and largely crystalline hafnia", "design": {"dopant": "Dy", "codopant": "W", "share": 50}, "added_cations_1e14_per_cm2": {"Dy": 3.63, "W": 3.63}, "method": "Learned potentials made this structure. NEP89 quenched the two films, and PET-MAD relaxed them, and then, with every mass set to 25 u, melted the middle of the stack at 5000 K, held it at 3200 K for 4.5 ps, cooled it to 1400 K in 9 ps and then to 100 K, and relaxed it. r²SCAN in our DFT code at 500 eV (PAW, Γ point, dipole correction) then relaxed it for up to 12 steps, towards 0.12 eV/Å. Atoms tagged 0 stayed where the potentials put them, and those tagged 2 moved as one body. The undoped stacks' and crystalline oxides' values were calculated beforehand in our DFT code, with the same PAW files. A threshold shift is the vacuum step of a blank, which is the same stack with a layer of HfO₂, less this stack's. The learned potential is poor for open 4f shells, so it melted Y in place of Dy, and only the DFT relaxation tells the two apart. There Dy is trivalent, with its 4f electrons held in the core, so their levels are left out of the gap.", "check_against_measurements": "This method missed its check: for six elements, differences between mean shifts were 0.32 V off, where 0.25 was allowed and predicting no change gives 0.44. That supports a large change's direction, and not its size. The other quantities are unchecked. Measured with Dy alone, in other stacks: about −0.25 V from a 1 nm cap, of which an unknown share reached the interface (Van Elshocht et al., Journal of Vacuum Science and Technology B 27, 209, 2009). No measured shift was compared for W.", "limits": "There is no silicon channel, gate metal or fixed charge, and the layer was put at the interface by hand. The potentials have no explicit long-range electrostatics. PET-MAD's energies favour large dipoles more than r²SCAN's do, so it probably exaggerates differences between layers. The slab's free faces can set its gap. The melt's height is fixed by an assumed volume for each oxide, which the added thickness mostly repeats.", "note": "This is one small glass. Its step scatters from glass to glass by 0.6 to 1.2 V, depending on the layer, so only the mean of many is a prediction. A state's shares are as our DFT code divides it among the atoms, and another division would give other shares.", "caution": "Some of these results are doubtful; see the notes after them.", "zero_of_the_shifts": "The blank only adds HfO₂ to HfO₂, which should shift nothing, yet its vacuum step lies 0.26 ± 0.05 V from that of the stack with no layer, for an unknown cause. So the zero of these shifts is unsure by about that much, and those from the blank were mostly more negative than the measured ones.", "threshold_shift_of_all_cells_V": {"mean": -0.297, "standard_error": 0.073, "cells": 128, "mean_from_the_stack_with_no_layer": -0.032}, "r2SCAN": {"vacuum_step_hafnia_less_silica_eV": -1.721, "slab_gap_eV": 3.033, "highest_filled_state_shares": {"Si": 0.03, "O": 0.95, "Hf": 0.0, "Dy": 0.01, "W": 0.0}, "lowest_empty_state_shares": {"Si": 0.0, "O": 0.37, "Hf": 0.05, "Dy": 0.02, "W": 0.55}, "threshold_shift_V": -0.584, "largest_force_left_eV_per_angstrom": 0.087, "dopants": {"Dy": {"effective_coordination_number": 5.72, "oxygen_bond_angstrom": 2.26, "share_of_its_oxygens_on_Si": 0.3, "share_of_its_oxygens_on_Hf": 0.55}, "W": {"effective_coordination_number": 4.53, "oxygen_bond_angstrom": 1.841, "share_of_its_oxygens_on_Si": 0.1, "share_of_its_oxygens_on_Hf": 0.65}}, "Si_O_Si_bridges": 43, "oxygens_on_one_Si": 10, "O_O_bonds": 0}, "structure_from_the_learned_potentials": {"cell_angstrom": [10.5, 10.5, 30.0], "elements": "Si O Si Si Si O O Si O O Si O O O O O Si O Si O O O O Si O Si Si O O O O Si O O O Si Si Si O O O Si Si Si Si O Si O O O O O O Si O O Si O O O O O O O O O Si O O Si O O Hf Hf O O O O Hf O Hf O O O O O O O Hf O O O O Hf Hf O O O Hf Hf O O Hf Hf O O O Hf O O O O O O O Hf Hf O Hf O O O O O O O O Hf O Hf O Hf Hf O O Hf O Hf O Hf O Hf Hf O O O O O O Dy Dy Dy O W O O Dy W W O O W O O O O O O O O", "tags": "00010100000110000111010101100011010000111011011010101100001101001110101121222121112211121121222212212221221122112221221111221112121121122122111111111111111111111111111111", "positions_angstrom": [[4.517, 4.554, 6.118], [3.075, 4.313, 6.812], [4.161, 9.939, 6.136], [6.537, 7.105, 10.514], [8.043, 7.101, 6.201], [4.239, 0.613, 10.184], [4.951, 3.144, 5.462], [3.866, 0.668, 8.616], [1.1, 3.578, 8.479], [8.564, 9.489, 8.567], [5.426, 1.963, 6.479], [8.045, 9.89, 11.027], [9.249, 3.607, 13.095], [9.339, 2.092, 8.207], [1.422, 2.11, 6.371], [8.844, 5.83, 5.605], [1.598, 0.598, 6.952], [6.074, 6.997, 12.019], [3.896, 0.85, 11.743], [6.22, 8.556, 9.774], [9.036, 8.365, 6.263], [1.037, 2.806, 11.952], [6.899, 2.22, 7.045], [8.414, 6.704, 15.466], [2.257, 0.732, 8.43], [3.501, 5.17, 14.248], [7.838, 8.873, 9.832], [7.51, 6.721, 7.699], [4.508, 1.939, 7.833], [8.569, 0.456, 6.31], [2.146, 8.481, 13.356], [1.357, 9.862, 13.014], [5.689, 4.797, 7.225], [2.617, 4.588, 13.063], [2.621, 10.382, 5.916], [6.006, 6.187, 7.998], [9.541, 4.578, 6.32], [8.461, 1.982, 6.826], [4.989, 5.495, 13.763], [5.865, 5.958, 9.591], [10.39, 9.7, 12.306], [9.264, 9.726, 7.1], [2.335, 3.0, 12.846], [3.208, 8.123, 14.505], [1.624, 3.633, 6.926], [9.364, 1.497, 11.521], [9.003, 0.064, 12.08], [5.227, 0.574, 5.664], [6.649, 2.725, 13.669], [0.638, 4.596, 6.061], [6.752, 3.759, 17.054], [5.017, 7.252, 7.277], [2.476, 0.134, 12.124], [5.79, 6.889, 13.586], [9.304, 4.631, 7.954], [4.519, 5.859, 5.128], [5.155, 7.275, 5.65], [0.322, 10.137, 7.144], [8.168, 7.338, 10.367], [9.313, 7.998, 15.349], [6.736, 7.377, 5.266], [1.028, 5.682, 17.258], [4.384, 8.617, 5.229], [4.37, 9.854, 7.775], [7.626, 6.709, 17.002], [9.708, 3.726, 10.381], [9.925, 2.989, 11.818], [8.979, 3.137, 5.804], [7.135, 6.859, 14.432], [10.008, 3.449, 8.839], [3.639, 2.417, 12.062], [2.216, 2.35, 14.318], [3.628, 2.866, 23.352], [1.835, 1.304, 20.586], [8.871, 1.455, 22.867], [3.63, 1.494, 24.827], [1.88, 3.984, 23.05], [6.601, 0.246, 20.413], [0.129, 2.869, 23.348], [7.277, 2.695, 21.202], [5.25, 9.225, 20.31], [5.496, 4.235, 20.041], [5.376, 1.455, 22.866], [3.625, 6.753, 24.798], [8.165, 2.002, 18.922], [4.909, 6.873, 16.769], [6.89, 7.996, 21.263], [1.883, 9.24, 23.038], [5.406, 1.874, 20.667], [7.32, 8.639, 18.89], [7.128, 4.314, 24.871], [0.106, 2.312, 21.323], [3.624, 4.311, 24.872], [0.131, 8.124, 23.318], [5.376, 5.462, 24.436], [8.876, 3.981, 23.056], [1.016, 3.118, 17.013], [3.634, 9.55, 24.856], [8.881, 0.199, 24.444], [8.752, 7.644, 20.354], [5.376, 3.982, 23.06], [0.13, 4.314, 24.865], [7.131, 8.12, 23.323], [1.366, 1.453, 15.824], [0.127, 6.754, 24.79], [5.374, 6.709, 22.844], [3.056, 8.78, 15.966], [7.343, 3.826, 18.899], [5.385, 9.238, 23.041], [1.88, 6.713, 22.84], [9.185, 9.802, 20.299], [4.744, 8.095, 13.983], [7.125, 1.496, 24.828], [0.132, 9.551, 24.856], [0.13, 1.495, 24.818], [8.901, 1.337, 20.699], [3.632, 8.121, 23.32], [7.125, 6.754, 24.799], [2.922, 9.694, 17.771], [8.958, 10.244, 17.541], [9.465, 4.269, 18.618], [0.087, 1.035, 19.354], [8.872, 6.71, 22.841], [7.135, 9.55, 24.862], [1.706, 9.765, 19.558], [3.541, 2.714, 21.243], [10.04, 7.984, 18.746], [1.88, 5.462, 24.429], [7.691, 5.811, 19.982], [7.125, 2.867, 23.353], [3.921, 0.394, 20.454], [5.794, 6.123, 20.83], [8.878, 5.461, 24.431], [0.163, 7.715, 21.189], [4.908, 9.548, 18.303], [5.383, 0.199, 24.445], [1.884, 1.457, 22.865], [3.028, 6.215, 17.004], [8.88, 9.239, 23.039], [1.883, 0.2, 24.442], [3.636, 8.354, 21.221], [2.047, 7.292, 20.481], [3.298, 4.294, 20.008], [2.997, 1.118, 17.162], [3.663, 5.916, 20.979], [2.629, 7.578, 18.484], [1.823, 2.948, 19.385], [5.206, 0.403, 12.656], [8.069, 0.153, 13.439], [8.506, 3.319, 15.073], [6.885, 0.389, 17.944], [9.248, 10.111, 15.313], [2.79, 6.555, 14.853], [6.257, 1.106, 14.106], [0.901, 10.06, 17.084], [7.313, 1.006, 15.673], [4.578, 2.904, 16.827], [10.332, 9.793, 18.631], [6.3, 7.805, 17.537], [9.919, 1.744, 15.606], [6.534, 9.11, 16.378], [0.699, 4.28, 18.322], [5.479, 2.06, 18.665], [5.313, 7.247, 19.301], [4.857, 1.372, 15.16], [0.948, 10.462, 14.449], [9.085, 5.283, 15.446], [3.574, 4.616, 18.081], [1.46, 5.363, 19.814], [3.526, 4.423, 15.656]]}, "structure_after_r2SCAN": {"cell_angstrom": [10.5, 10.5, 30.0], "elements": "Si O Si Si Si O O Si O O Si O O O O O Si O Si O O O O Si O Si Si O O O O Si O O O Si Si Si O O O Si Si Si Si O Si O O O O O O Si O O Si O O O O O O O O O Si O O Si O O Hf Hf O O O O Hf O Hf O O O O O O O Hf O O O O Hf Hf O O O Hf Hf O O Hf Hf O O O Hf O O O O O O O Hf Hf O Hf O O O O O O O O Hf O Hf O Hf Hf O O Hf O Hf O Hf O Hf Hf O O O O O O Dy Dy Dy O W O O Dy W W O O W O O O O O O O O", "tags": "00010100000110000111010101100011010000111011011010101100001101001110101121222121112211121121222212212221221122112221221111221112121121122122111111111111111111111111111111", "positions_angstrom": [[4.517, 4.554, 6.118], [3.075, 4.313, 6.812], [4.161, 9.939, 6.136], [6.604, 7.22, 10.583], [8.043, 7.101, 6.201], [4.278, 0.635, 10.183], [4.951, 3.144, 5.462], [3.866, 0.668, 8.616], [1.1, 3.578, 8.479], [8.564, 9.489, 8.567], [5.426, 1.963, 6.479], [8.431, 10.105, 10.987], [9.646, 3.885, 13.097], [9.339, 2.092, 8.207], [1.422, 2.11, 6.371], [8.844, 5.83, 5.605], [1.598, 0.598, 6.952], [6.18, 6.966, 12.098], [4.048, 0.935, 11.754], [6.325, 8.759, 10.029], [9.036, 8.365, 6.263], [1.353, 3.273, 11.728], [6.899, 2.22, 7.045], [8.64, 6.878, 15.574], [2.257, 0.732, 8.43], [3.777, 5.266, 14.388], [7.959, 9.0, 9.947], [7.51, 6.721, 7.699], [4.508, 1.939, 7.833], [8.569, 0.456, 6.31], [2.429, 8.599, 13.446], [1.572, 9.934, 13.112], [5.689, 4.797, 7.225], [3.055, 4.764, 13.067], [2.621, 10.382, 5.916], [6.006, 6.187, 7.998], [9.541, 4.578, 6.32], [8.461, 1.982, 6.826], [5.328, 5.591, 14.108], [5.896, 6.128, 9.614], [10.607, 9.654, 12.447], [9.264, 9.726, 7.1], [2.588, 3.241, 12.737], [3.464, 8.222, 14.602], [1.624, 3.633, 6.926], [9.906, 1.563, 11.898], [9.301, 0.13, 12.198], [5.227, 0.574, 5.664], [7.095, 2.784, 13.48], [0.638, 4.596, 6.061], [6.88, 3.92, 17.222], [5.017, 7.252, 7.277], [2.622, 0.275, 12.206], [6.047, 6.989, 13.695], [9.304, 4.631, 7.954], [4.519, 5.859, 5.128], [5.155, 7.275, 5.65], [0.322, 10.137, 7.144], [8.241, 7.444, 10.438], [9.565, 8.159, 15.558], [6.736, 7.377, 5.266], [1.197, 5.774, 17.366], [4.384, 8.617, 5.229], [4.37, 9.854, 7.775], [7.801, 6.868, 17.078], [9.686, 3.645, 10.385], [10.235, 3.151, 11.833], [8.979, 3.137, 5.804], [7.441, 7.104, 14.452], [10.008, 3.449, 8.839], [3.856, 2.519, 12.021], [2.247, 2.562, 14.163], [3.802, 3.009, 23.494], [2.009, 1.474, 20.728], [9.046, 1.598, 23.009], [3.804, 1.636, 24.969], [2.055, 4.127, 23.192], [6.765, 0.392, 20.522], [0.304, 3.012, 23.49], [7.437, 2.853, 21.366], [5.379, 9.393, 20.468], [5.701, 4.4, 20.135], [5.551, 1.598, 23.008], [3.8, 6.896, 24.94], [8.261, 2.172, 19.076], [5.091, 6.971, 16.931], [7.063, 8.155, 21.397], [2.058, 9.383, 23.18], [5.584, 2.019, 20.798], [7.495, 8.809, 18.995], [7.303, 4.457, 25.013], [0.29, 2.476, 21.458], [3.799, 4.454, 25.014], [0.306, 8.266, 23.46], [5.551, 5.605, 24.578], [9.051, 4.124, 23.198], [1.154, 3.181, 17.122], [3.809, 9.692, 24.998], [9.056, 0.342, 24.586], [8.934, 7.872, 20.455], [5.551, 4.124, 23.202], [0.305, 4.457, 25.007], [7.306, 8.263, 23.465], [1.58, 1.666, 15.748], [0.302, 6.896, 24.932], [5.548, 6.852, 22.986], [3.269, 8.864, 16.066], [7.547, 4.037, 19.02], [5.56, 9.381, 23.183], [2.055, 6.856, 22.982], [9.364, 9.999, 20.434], [5.0, 8.195, 14.089], [7.3, 1.638, 24.97], [0.307, 9.694, 24.998], [0.305, 1.638, 24.96], [9.055, 1.512, 20.84], [3.807, 8.264, 23.462], [7.3, 6.897, 24.941], [3.093, 9.888, 17.809], [9.111, 10.478, 17.63], [9.67, 4.393, 18.756], [0.191, 1.273, 19.45], [9.047, 6.853, 22.983], [7.31, 9.693, 25.004], [1.907, 10.082, 19.585], [3.717, 2.87, 21.378], [10.202, 8.242, 18.843], [2.054, 5.605, 24.571], [7.869, 6.009, 20.075], [7.3, 3.01, 23.495], [4.098, 0.53, 20.701], [5.977, 6.297, 20.957], [9.052, 5.604, 24.573], [0.352, 7.872, 21.298], [5.027, 9.717, 18.469], [5.558, 0.342, 24.587], [2.059, 1.6, 23.007], [3.175, 6.393, 17.117], [9.055, 9.382, 23.181], [2.058, 0.342, 24.584], [3.788, 8.462, 21.353], [2.227, 7.35, 20.623], [3.532, 4.421, 20.095], [3.252, 1.229, 17.02], [3.852, 6.025, 21.11], [2.757, 7.727, 18.613], [2.077, 3.046, 19.46], [5.364, 0.501, 12.681], [8.277, 0.177, 13.488], [8.781, 3.486, 14.967], [7.021, 0.542, 18.091], [9.424, 10.273, 15.401], [3.046, 6.661, 14.943], [6.447, 1.295, 14.076], [1.061, 10.254, 17.156], [7.394, 1.11, 15.683], [4.789, 3.084, 16.936], [10.509, 10.049, 18.705], [6.474, 7.938, 17.67], [10.116, 1.898, 15.561], [6.626, 9.262, 16.524], [0.901, 4.365, 18.421], [5.527, 2.15, 18.8], [5.487, 7.416, 19.438], [5.064, 1.93, 14.976], [1.179, 10.555, 14.548], [9.255, 5.429, 15.539], [3.749, 4.789, 18.169], [1.656, 5.448, 19.932], [3.593, 4.49, 15.758]]}, "notes_on_the_results": {"known_limit": "Where our DFT code holds a lanthanide's 4f shell in the core, it uses pslibrary's PAW files with an added f projector. That projector was set by agreement with VASP, so a repeat in VASP isn't wholly independent. "}, "run_times": ["melt and quench of 2 cells with the learned potential PET-MAD, 64 runs (170 atoms): 2,054 to 5,430 s each on 4 vCPUs (AMD EPYC, Intel Xeon).", "r²SCAN relaxation in our DFT code, 128 runs (170 atoms): 115 to 960 s each on 16 vCPUs (AMD EPYC, Intel Xeon).", "HSE06 single point in our DFT code, 4 runs (170 atoms): 704 to 1,156 s each on 16 vCPUs (AMD EPYC, Intel Xeon)."]}